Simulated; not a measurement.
{"formula": "CsMnF4", "space_group": "P4/n", "property": "surface energy and band edges", "of": {"face": "(1 1 0)", "terminations": ["F, with F at 0.95 Å and CsMn at 1.29 Å beneath it as cut", "F, with CsMnF2 at 1.33 Å beneath it as cut"]}, "method": {"name": "r²SCAN+U (U = 1.7 eV on Mn) on a slab, with HSE06 for the band edges that are marked so", "program": "dft", "known_error": "Magnets with a gap are untested, and on ten faces of other crystals ionisation energies were on average 0.8 eV too low in r²SCAN and 0.4 eV off in HSE06, and up to 1.7 and 1.1 too low. No slab in those tests had a U."}, "notes": ["The slab was started in the crystal's magnetic order, and no other was tried at the face.", "The moments are sizes, for each element's outermost atoms, however deep those lie. Each is within a sphere whose radius is about 0.4 of its atom's shortest bond, so a change in that bond at the face changes the value by that alone.", "The cut parts a slightly buckled plane of atoms, and a face that ends in the whole plane can have very different values.", "The cut breaks 16.8 Cs–F (3.03 to 3.46 Å) and 5.6 Mn–F (2.16 Å) bonds per nm², for the two new faces together.", "The slab's two sides differ, so its energy and stress are their means, and any pair of numbers is in the order of the terminations.", "In the slab's middle, the orbitals that have a U started from the crystal's own filling. Near its faces they went on from a thinner slab's, which had started from that too. The free atoms were slightly shaken. The outer ions' other fillings weren't searched, and one may lie lower.", "The slab is bare and stoichiometric. A learned potential (PET-OMat) chose its cut and starting positions, from which r²SCAN+U relaxed it, with its middle held. A reconstruction may have been missed.", "The remaining notes are on the crystal's structure and ground state.", "In our tests on five chlorides and bromides, the gap in r²SCAN with a U was up to 1.5 eV too narrow. We have tested no fluoride, whose gap may be several eV too narrow.", "r²SCAN+U can choose the wrong magnetic order, or give one to a crystal that really has none."], "caution": "Some of these results are doubtful; see the notes after them.", "values": {"mean_surface_energy_J_per_m2": 0.3, "ionisation_energy_eV": [6.39, 6.24], "electron_affinity_eV": [4.4, 4.25], "ionisation_energy_hse06_eV": [7.38, 7.22], "electron_affinity_hse06_eV": [3.72, 3.56], "mean_tensile_surface_stress_averaged_over_directions_N_per_m": 0.3, "outer_atoms_move_out_from_slab_middle_A": [{"F": -0.16}, {"F": -0.17}], "moment_within_spheres_of_topmost_atoms_μB": [{"Mn": 3.2}, {"Mn": 3.2}], "their_moment_within_spheres_in_the_crystal_μB": [{"Mn": 3.29}, {"Mn": 3.29}]}, "structure": {"origin_choice": 2, "cell": {"a": 7.973, "c": 6.333}, "sites": [["Cs", "2a", 0.25, 0.75, 0], ["Cs", "2c", 0.25, 0.25, 0.0574], ["Mn", "4e", 0, 0, 0.5], ["F", "8g", 0.0033, 0.7324, 0.5517], ["F", "8g", 0.0253, 0.4653, 0.784]], "relaxed_in": "r²SCAN+U (U = 1.7 eV on Mn)", "starting_structure": "a calculated one from the Materials Project", "slab": {"atoms": 72, "thickness_A": 16.9, "surface_cell": {"a": 6.33, "b": 11.28, "gamma": 90.0}}}, "ground_state": {"method": "r²SCAN+U", "program": "dft", "energy_above_hull_meV_per_atom": 0, "magnetic_order": "ferromagnetic", "kind_of_order_is_decided_in_this_method": false}, "notes_on_the_results": {"notes": ["In HSE06 the crystal and the slab may have their open shells in different states, so its band edges are less sure.", "The remaining notes are on the crystal's structure and ground state.", "The magnetic order is undecided, since the lowest states are too close to rank with confidence.", "The gap depends on the order: in r²SCAN+U and on the same k-points, another state, with opposed spins and no net moment, has a gap that is 0.09 eV wider."]}, "run_times": {"this_property": ["The learned potential PET-OMat, first guess at the structure, which DFT may not use (24 atoms): 10 s on 4 vCPUs (AMD EPYC).", "The learned potential PET-OMat, screening and relaxations of candidate slabs, 3 runs (at most 96 atoms): from 3.1 min (1 face) to 10 min (12 faces) on 16 vCPUs, summing to 17 min.", "r²SCAN+U single point, 10 runs (spin-polarised): from 36 s (48 atoms, 24 k-points) to 7.5 min (144 atoms, 6 k-points, cell with vacuum) on 16 vCPUs (Intel Xeon), summing to 24 min.", "r²SCAN+U single point, 2 runs (24 atoms, spin-polarised): 14 s (36 k-points) and 39 s (40 k-points) on 4 vCPUs.", "r²SCAN+U relaxation in a fixed cell, 9 runs (spin-polarised): from 47 s (24 atoms, 36 k-points, 5 steps) to 11 min (144 atoms, 6 k-points, cell with vacuum, 6 steps) on 16 vCPUs (Intel Xeon), summing to 35 min.", "r²SCAN+U single point with band energies, 3 runs (spin-polarised, cell with vacuum): from 5.1 min (72 atoms, 8 k-points, bands at 17 k-points) to 26 min (144 atoms, 6 k-points, bands at 17 k-points) on 16 vCPUs (Intel Xeon), summing to 41 min.", "r²SCAN+U single point with band energies (24 atoms, 16 k-points, bands at 1 k-point, spin-polarised): 21 s on 4 vCPUs (Intel Xeon).", "HSE06 single point with band energies (24 atoms, 16 k-points, bands at 2 k-points, spin-polarised): 65 s on 16 vCPUs (AMD EPYC).", "HSE06 single point, 2 runs (48 atoms, 4 k-points, spin-polarised, cell with vacuum): 89 min to 1.7 h each on 16 vCPUs (Intel Xeon).", "Together these used 83 vCPU-hours.", "These runs were for 3 cuts of its faces together."]}}